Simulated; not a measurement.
{"formula": "In7AlSb8", "space_group": "F-43m", "property": "lattice thermal conductivity", "of": {"temperature_K": 600}, "method": {"name": "the phonons' Boltzmann equation with three-phonon, four-phonon and isotope scattering, and wave-like tunnelling between branches, on forces from r²SCAN+rVV10", "program": "The DFT code, phono3py 4.13 and FourPhonon 1.3, with our own scripts for the force constants", "known_error": "In our test of r²SCAN near 300 K on 44 crystals that are bonded in three dimensions, it lay typically 13% above single crystals' measured values and 50% above polycrystals', and one in ten was off by a factor of 2."}, "notes": ["The conductivity is the ordered model's. Scattering by disorder is left out, so the disordered alloy's may be several times lower, above all where it mixes unlike masses.", "The conductivity is a mean over directions, for the perfect lattice as it is at 0 K, whether or not that survives to this temperature.", "The force constants were fitted to the forces in 54 randomly displaced supercells, with Born charges found by perturbation theory with r²SCAN.", "The strongest bonds set the cubic forces' share, which says little of a loosely held atom.", "The carriers' medians are weighted by the heat that each mode carries, and that of the free path needn't be the product of the other two. These medians follow whichever modes still carry the heat, so more scattering can raise them.", "Branches are counted from the lowest at each wavevector.", "The phonons' mesh has 343 wavevectors, and a listed mode's share of the heat is that of all its equivalent wavevectors together. The modes nearest Γ also stand for the longer waves that the mesh misses, so their shares, and those of the lowest frequencies, depend on the mesh. The four-phonon rates are sampled at random, so the lifetime and share of a mode that is scattered mostly that way can be far off.", "Tunnelling between branches is in the conductivity, and is left out of the shares of the heat and of the medians. Tunnelling isn't calculated again for any figure in grains, with one isotope or without four-phonon scattering.", "The grains' walls are taken to scatter every phonon.", "This cell is nearly made up of copies of a smaller one, whose branches it folds together, so tunnelling's share isn't settled. In our test, on structures that a learned potential relaxed and with its forces, practically pure MgO, Si and AlN in cells of 16 to 64 atoms got 11 to 25% less conductivity than in their own cells, and up to 22% of it counted as tunnelling, against under 1%.", "Wavevectors q are in the reciprocal axes of the conventional cell.", "The values leave out spin–orbit coupling.", "The remaining notes are on the crystal's structure and ground state.", "The ground state's two gaps alone don't show whether spin–orbit coupling has inverted the bands.", "With spin–orbit coupling a gap in r²SCAN+rVV10 is usually too narrow, unless the bands are inverted, so it needn't be nearer the real one than the gap without."], "caution": "The crystal's structure or ground state is in some doubt; see the notes after the results.", "values": {"conductivity_W_per_m_K": 4.7, "isotopically_pure_conductivity_W_per_m_K": 4.7, "conductivity_in_100_nm_grains_W_per_m_K": 2.3, "lattice_thermal_diffusivity_mm2_per_s": 3.9, "isochoric_heat_capacity_MJ_per_m3_K": 1.21, "heat_carriers": {"median_free_path_nm": 100, "median_speed_km_per_s": 1.9, "median_lifetime_ps": 65, "percent_of_heat_capacity_that_carries_half_the_heat": 0.75}, "frequency_below_which_heat_is_carried_cm-1": {"50%": 26, "90%": 60}, "percent_of_heat_by_frequency_cm-1": {"0 to 20": 20, "20 to 30": 36, "30 to 40": 17, "40 to 50": 12, "50 to 60": 4, "60 to 70": 3, "70 to 80": 2, "80 to 90": 0, "90 to 100": 1, "over 100": 5}, "percent_of_heat_by_branch": {"1": 22, "2": 22, "3": 22, "4": 2, "5": 1, "6": 1, "7 to 48": 28}, "modes_that_carry_the_most_heat": [{"branch": 3, "at": "q = (1/7, 1/7, 1/7)", "equivalent_wavevectors": 8, "frequency_cm-1": 26, "speed_km_per_s": 3.9, "lifetime_ps": 120, "percent_of_heat": 13.0}, {"branch": 3, "at": "q = (2/7, 0, 0)", "equivalent_wavevectors": 6, "frequency_cm-1": 26, "speed_km_per_s": 3.5, "lifetime_ps": 120, "percent_of_heat": 7.0}, {"branch": 2, "at": "q = (1/7, 1/7, 1/7)", "equivalent_wavevectors": 8, "frequency_cm-1": 12, "speed_km_per_s": 1.7, "lifetime_ps": 240, "percent_of_heat": 5.0}, {"branch": 1, "at": "q = (1/7, 1/7, 1/7)", "equivalent_wavevectors": 8, "frequency_cm-1": 12, "speed_km_per_s": 1.7, "lifetime_ps": 240, "percent_of_heat": 5.0}, {"branch": 11, "at": "q = (3/7, 1/7, 1/7)", "equivalent_wavevectors": 24, "frequency_cm-1": 44, "speed_km_per_s": 3.2, "lifetime_ps": 30, "percent_of_heat": 4.8}, {"branch": 1, "at": "q = (3/7, 1/7, 1/7)", "equivalent_wavevectors": 24, "frequency_cm-1": 23, "speed_km_per_s": 1.9, "lifetime_ps": 72, "percent_of_heat": 4.1}, {"branch": 2, "at": "q = (2/7, 0, 0)", "equivalent_wavevectors": 6, "frequency_cm-1": 16, "speed_km_per_s": 2.0, "lifetime_ps": 170, "percent_of_heat": 3.6}, {"branch": 1, "at": "q = (2/7, 0, 0)", "equivalent_wavevectors": 6, "frequency_cm-1": 16, "speed_km_per_s": 2.0, "lifetime_ps": 170, "percent_of_heat": 3.6}], "heat_capacity_weighted_anharmonic_linewidth_percent_of_frequency": 2.2, "cubic_forces_at_classical_thermal_displacements_percent_of_harmonic": 26, "four_phonon_percent_of_heat_carrying_phonons_scattering": 31, "tunnelling_percent_of_conductivity": null}, "structure": {"cell": {"a": 12.947}, "sites": [["In", "4a", 0, 0, 0], ["In", "24g", 0.0008, 0.25, 0.25], ["Al", "4b", 0.5, 0.5, 0.5], ["Sb", "16e", 0.3792, 0.3792, 0.3792], ["Sb", "16e", 0.875, 0.875, 0.875]], "relaxed_in": "r²SCAN+rVV10", "starting_structure": "an ordered model of a disordered alloy, made by putting other elements into a structure from the Materials Project or the Crystallography Open Database and relaxing it with the learned potential PET-OMat"}, "ground_state": {"method": "r²SCAN+rVV10", "program": "dft", "energy_above_hull_meV_per_atom": 5, "magnetic_order": "none"}, "notes_on_the_results": {"notes": ["The conductivity would be 51% higher without four-phonon scattering, and unchanged in the relaxation-time approximation.", "Our own correction for the longest sound waves, which phono3py's mesh samples poorly, gives 17% of the conductivity.", "A separate calculation of its harmonic spectrum, by frozen waves, found no imaginary mode at its own wavevectors.", "The remaining notes are on the crystal's structure and ground state.", "In r²SCAN+rVV10, a gap as narrow as this crystal's is often half the real one, or less."]}, "run_times": {"this_property": ["Drawing of randomly displaced supercells: 1 s on 4 vCPUs (Intel Xeon).", "r²SCAN+rVV10 single point, 58 runs: from 21 s (48 atoms, 12 k-points) to 81 s (80 atoms, 12 k-points) on 16 vCPUs (AMD EPYC), summing to 48 min.", "r²SCAN DFPT permittivity and Born charges with their ground state (16 atoms, 4×4×4 k-mesh, 7×7×7 k-mesh for the density and further k-points of its own for the field's response): 4.3 min on 4 vCPUs (AMD EPYC 9R45).", "phono3py and FourPhonon, phonon Boltzmann transport with three-phonon scattering and randomly sampled four-phonon processes, after a fit of force constants to given forces (16 atoms, 343 three-phonon q-points): 59 s on 16 vCPUs (AMD EPYC).", "Together these used 13 vCPU-hours."]}}